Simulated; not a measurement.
{"material": "amorphous Ga₅₂Zn₄₈ oxide", "family": "amorphous oxide semiconductors", "design": {"base": "Ga", "second": "Zn", "second_percent": 48, "third": null, "third_percent": 0, "fourth": null, "fourth_percent": 0}, "nominal_atomic_percent": {"Ga": 23.01, "O": 55.75, "Zn": 21.24}, "method": "One cell of this glass, which learned potentials quenched from the melt and DFT then relaxed. One cell's values scatter about the glass's. Springs kept the hot anions from pairing. So fast a quench leaves more disorder than a real glass has, and the composition may really crystallise or unmix. VASP then calculated the cells in r²SCAN+rVV10 at one k-point, without spin. A cell counts as relaxed if no force is over 0.15 eV/Å. A learned potential proposes how the ions follow a strain or a field, and directions in which it slides are pinned. That can leave one cell's modulus a fifth too high. The moduli are Voigt's averages, an upper bound. Neighbours are counted within 1.32 times the cation's usual distance to its three nearest anions, and their means are over the cations. The mean bond length averages each kind of bond's median. The formation energy is from the elements' crystals and molecules, whose runs had their own cutoff and k-meshes, with no correction. The electrons' responses are plain r²SCAN's. ε∞ is from our DFT code, by perturbation theory on a 3×3×3 mesh, with the cells as VASP had relaxed them. The ions' part of κ is VASP's, with Born charges from a finite field at one k-point. The spectrum is VASP's, of independent electrons on a 3×3×3 mesh, with the empty bands raised by HSE06's shift. Tauc's line is fitted where α is 30,000 to 200,000 per cm, and no gap is given where it ends well below the cells' lowest transitions. The index is at 633 nm, from our DFT code's ε∞, with that spectrum's dispersion.", "check_against_measurements": {"summary": "Against measurements on dense films and bulk glasses of oxides and oxynitrides, this method's mean error, and its root-mean-square error in a change, were: density 1% low and 5% (45 cases); Young's modulus 18% low and 21% (29 cases); index 1% high and 3% (34 cases); dielectric constant κ 3% low and 37% (76 cases); Tauc gap 13% low and 23% (31 cases, and 1 with no value). Over amorphous materials of all sorts, they were 1% high and 2% for 50 bond lengths, and 1% high and 13% for 53 coordination numbers. No formation energy or thermal conductivity was compared. Those cases had ε∞ from VASP's finite field at one k-point, so the index and κ with our DFT code's ε∞ haven't been compared with measurements.", "properties": {"density": {"bar": "met", "least_change_taken_as_resolved": "12%"}, "Young's modulus": {"bar": "missed, with an error in a change of 21% (23% among films), against a bar of 11% and 64% for predicting no change", "least_change_taken_as_resolved": "26%"}, "refractive index": {"bar": "missed, with an error in a change of 4.1% among films, against a bar of 3.5% and 19% for predicting no change", "least_change_taken_as_resolved": "7%"}, "dielectric constant κ": {"bar": "missed, with an error in a change of 37% (45% among films), against a bar of 15% and 90% for predicting no change", "least_change_taken_as_resolved": "57%"}, "mean bond length": {"bar": "missed, with an error in a change of 2.7% among films, against a bar of 2% and 22% for predicting no change", "least_change_taken_as_resolved": "4%"}, "mean coordination number": {"bar": "missed, with an error in a change of 13% (15% among films), against a bar of 10% and 69% for predicting no change", "least_change_taken_as_resolved": "17%"}}}, "atoms_in_the_cell": {"Ga": 22, "O": 54, "Zn": 21}, "density_g_per_cm3": 5.2, "youngs_modulus_gpa": 84.869, "mean_coordination": 4.279, "mean_bond_length_angstrom": 1.922, "formation_energy_ev_per_atom": -1.788, "static_dielectric_constant": 13.691, "refractive_index": 1.963, "bulk_modulus_gpa": 66.379, "shear_modulus_gpa": 32.974, "electronic_dielectric_constant": 3.711, "hse06_gap_between_levels_at_gamma_ev": 2.983, "failures": [], "structure_from_the_learned_potential": {"cubic_cell_side_angstrom": 10.708, "positions_angstrom": {"Ga": [[0.882, 4.085, 6.142], [1.843, 1.306, 8.286], [6.088, 8.659, 7.882], [9.417, 8.728, 7.422], [6.162, 7.678, 1.612], [10.591, 4.307, 9.159], [4.948, 5.697, 3.575], [5.54, 5.821, 6.728], [8.567, 9.659, 1.417], [5.679, 8.563, 4.711], [10.235, 2.125, 1.041], [8.312, 7.259, 3.433], [1.487, 1.804, 3.537], [3.689, 9.703, 2.891], [2.771, 6.881, 1.007], [8.263, 4.495, 5.277], [0.138, 10.275, 10.161], [2.398, 4.711, 3.833], [0.59, 8.282, 2.196], [5.739, 0.526, 1.049], [7.78, 1.75, 3.305], [6.741, 0.659, 6.343]], "O": [[7.718, 0.763, 7.896], [5.466, 8.889, 2.813], [6.432, 6.098, 2.626], [7.274, 3.549, 4.05], [0.308, 0.888, 4.569], [2.481, 0.108, 7.016], [5.784, 4.541, 9.703], [1.488, 3.56, 2.78], [2.384, 7.925, 10.151], [4.048, 10.454, 1.09], [0.383, 3.533, 0.062], [4.244, 4.613, 7.085], [3.329, 5.927, 2.631], [9.779, 9.967, 6.18], [10.32, 9.244, 0.912], [4.255, 4.029, 4.103], [3.023, 5.245, 10.434], [10.162, 8.157, 3.635], [6.053, 9.625, 6.302], [8.037, 7.879, 1.693], [8.913, 3.671, 8.787], [7.98, 1.149, 5.114], [5.223, 6.713, 5.108], [1.379, 5.572, 5.095], [7.024, 9.989, 0.468], [0.841, 6.582, 1.432], [0.161, 1.622, 7.613], [2.38, 8.588, 2.187], [0.93, 1.178, 1.788], [3.628, 2.679, 1.151], [9.801, 3.661, 5.88], [7.844, 8.176, 8.236], [5.227, 7.065, 8.053], [3.915, 9.302, 4.704], [9.026, 5.688, 4.011], [9.58, 0.927, 10.394], [5.157, 9.896, 8.937], [7.568, 8.385, 4.618], [7.352, 5.318, 6.683], [2.127, 2.97, 5.347], [4.769, 7.493, 0.447], [8.914, 2.69, 2.143], [8.323, 5.168, 0.764], [5.065, 1.501, 6.48], [9.984, 7.085, 6.76], [8.558, 0.043, 2.83], [3.268, 2.391, 8.769], [1.215, 4.407, 7.922], [10.119, 6.119, 9.392], [6.066, 1.492, 2.555], [3.214, 0.93, 3.599], [10.624, 9.109, 8.771], [1.788, 0.301, 9.871], [5.823, 1.537, 10.175]], "Zn": [[3.838, 9.165, 10.2], [2.11, 3.968, 0.944], [8.641, 6.215, 7.877], [7.08, 0.069, 9.477], [0.879, 10.54, 6.109], [9.214, 1.771, 8.608], [4.011, 3.123, 5.943], [8.991, 9.854, 4.453], [0.795, 7.453, 9.299], [7.591, 4.331, 9.964], [3.731, 0.259, 5.568], [9.99, 5.893, 0.716], [4.801, 3.185, 10.483], [3.055, 4.393, 8.589], [4.703, 1.093, 8.467], [4.813, 6.164, 9.758], [10.597, 6.764, 4.988], [4.416, 2.425, 2.957], [9.777, 1.711, 5.812], [7.976, 4.476, 2.467], [2.576, 1.068, 0.771]]}}, "structure_relaxed_by_dft": {"cubic_cell_side_angstrom": 10.639, "positions_angstrom": {"Ga": [[0.888, 4.052, 6.103], [1.873, 1.284, 8.258], [5.945, 8.604, 7.811], [9.256, 8.711, 7.382], [6.19, 7.821, 1.495], [10.488, 4.226, 9.144], [4.974, 5.677, 3.504], [5.476, 5.756, 6.685], [8.612, 9.679, 1.322], [5.647, 8.507, 4.658], [10.194, 2.04, 1.083], [8.181, 7.19, 3.394], [1.511, 1.802, 3.615], [3.67, 9.662, 2.865], [2.723, 6.867, 0.916], [8.206, 4.456, 5.247], [0.244, 10.104, 10.105], [2.379, 4.812, 3.724], [0.633, 8.184, 2.248], [5.71, 0.519, 1.057], [7.733, 1.776, 3.287], [6.724, 0.66, 6.293]], "O": [[7.696, 0.641, 7.858], [5.491, 8.956, 2.787], [6.452, 6.227, 2.601], [7.172, 3.597, 3.983], [0.308, 0.807, 4.564], [2.49, 0.047, 7.01], [5.712, 4.498, 9.558], [1.47, 3.549, 2.797], [2.281, 7.871, 9.973], [4.014, 10.415, 1.062], [0.453, 3.313, 10.632], [4.151, 4.575, 7.008], [3.355, 5.953, 2.556], [9.666, 9.94, 6.151], [10.341, 9.101, 0.911], [4.193, 4.048, 4.069], [2.989, 5.234, 10.374], [10.144, 8.137, 3.682], [5.956, 9.587, 6.235], [8.115, 7.85, 1.629], [8.835, 3.526, 8.761], [7.94, 1.225, 5.088], [5.226, 6.662, 5.064], [1.395, 5.554, 5.079], [6.928, 9.811, 0.496], [0.811, 6.481, 1.461], [0.169, 1.575, 7.645], [2.403, 8.541, 2.091], [0.947, 1.114, 1.862], [3.607, 2.71, 1.168], [9.739, 3.615, 5.846], [7.708, 8.125, 8.219], [5.096, 7.015, 7.982], [3.825, 9.143, 4.665], [8.992, 5.666, 4.01], [9.492, 0.739, 10.444], [5.066, 9.869, 8.867], [7.548, 8.36, 4.608], [7.297, 5.261, 6.675], [2.071, 2.823, 5.379], [4.735, 7.532, 0.404], [8.877, 2.704, 2.128], [8.221, 5.162, 0.704], [5.047, 1.508, 6.431], [9.96, 7.064, 6.808], [8.525, 0.083, 2.774], [3.273, 2.401, 8.757], [1.175, 4.428, 7.887], [10.004, 6.048, 9.329], [6.032, 1.503, 2.549], [3.243, 0.912, 3.618], [10.545, 9.055, 8.665], [1.878, 0.241, 9.835], [5.875, 1.549, 10.121]], "Zn": [[3.655, 9.199, 10.078], [2.05, 3.966, 0.947], [8.553, 6.167, 7.866], [6.99, 10.59, 9.417], [0.876, 10.406, 6.118], [9.156, 1.636, 8.654], [3.956, 3.075, 5.878], [9.034, 9.793, 4.359], [0.784, 7.328, 8.954], [7.504, 4.211, 9.895], [3.747, 0.17, 5.569], [9.753, 6.195, 0.664], [4.726, 3.157, 10.376], [3.01, 4.417, 8.54], [4.735, 1.151, 8.408], [4.827, 6.149, 9.734], [10.517, 6.737, 5.008], [4.399, 2.438, 2.958], [9.741, 1.654, 5.843], [7.98, 4.472, 2.413], [2.56, 1.105, 0.819]]}}, "run_times": ["r²SCAN response to a field in our DFT code, 4 runs (97 to 104 atoms): 24 to 28 s each on one H100."]}